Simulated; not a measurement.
{"step": "Al(C2H5)2(acac)* → Al(C2H5)(acac)* + C2H5*", "abbreviations": {"acac": "acetylacetonate, C5H7O2"}, "face": "IrAl(110)", "about": "Part of a network of reactions for the thermal atomic layer deposition of IrAl on itself. The slab was cut from the crystal at rev-vdW-DF2's lattice (a = 3.006 Å), and is 6.5 Å thick, with its lowest 50% of atoms held and Al and Ir outermost. In rev-vdW-DF2 it had the lowest surface energy, by only 1 to 3%, of 8 endings of 5 low-index faces that aren't polar, each in its smallest cell, at chemical potentials midway between those of the film's equilibria with its two neighbouring solids. In rev-vdW-DF2's tests of this slab with Cl, CO and an adatom, a finer k-mesh than the energies' moved an energy of adsorption by up to 0.04 eV (2.2%), a wider cell (where the site was the same) by 0.02 eV (1.0%), and more held layers by 0.08 eV (4.1%), where the percentages are of those energies' mean size.", "method": "Plane-wave PAW DFT in our DFT code. rev-vdW-DF2 made the structures and vibrations, from starts that learned potentials proposed, and r²SCAN+rVV10, optB88-vdW and RPBE are single points on those structures. optB88-vdW is close kin to rev-vdW-DF2, so their agreement shows little, and RPBE has no dispersion, so it binds large fragments too weakly. A star marks what is adsorbed. Each fragment is alone in its cell on a clean face, where a film that grows is crowded and rough. Energies are electronic, with no zero-point energy unless they say so. The slab is Al56Ir56, with its lowest 56 atoms held, in a cell of 1.79 nm² by 25 Å, with a dipole correction. Its k-mesh is 2×2 shifted for structures and 2×2 shifted for energies, which are extrapolated from a Gaussian smearing of 0.2 eV. Each energy had a search for lower electronic states. rev-vdW-DF2's also tested for a magnet, and the other methods have spin only where it found one. Wavenumbers are with the slab held still, so by the reduced mass the stretch of a bond to one of its atoms is too low, by up to about half where that atom is much the lighter. Reactants and products are each at their lowest found, and apart, from runs that aren't among those timed here. Free molecules and solids were relaxed in rev-vdW-DF2 too, in cells and meshes of their own, and each method has one cutoff for them and the slab. Atoms count as bonded within 1.22 times the sum of their covalent radii plus 0.1 Å, and hollows of different stacking aren't told apart.", "search": "The learned potential PET-MAD began 18 scans and 40 guesses with the bonds half made, and refined the lowest, which it also tried at 24 other places. Another learned potential climbed from 32 copies of the lowest tops. A second search began from a low pose of Al(C2H5)2(acac)* that DFT had relaxed. DFT tried 4 of the lowest paths, and a lower one may exist. Moves between sites and conformers are taken to be faster than the step. One calculator jumped between all these structures, which is the likely cause of any warning on its trajectory's energy.", "known_errors": ["Against 15 barriers of small molecules on Ru, Rh, Ir and NiAl, derived from measurements (three are those of functionals that match molecular beams, one of them RPBE), the mean absolute error was 0.41 eV (46% of the mean size) in rev-vdW-DF2, 0.50 (55%) in r²SCAN+rVV10, 0.35 (39%) in optB88-vdW and 0.16 (18%) in RPBE. On average rev-vdW-DF2 put the 7 from the gas 0.56 eV (77%) too low, the 5 splittings on the surface 0.29 eV (31%) too low and the 3 recombinations 0.28 eV (22%) too high. In rev-vdW-DF2, 29 differences between them of over 0.2 eV (0.87 on average) were 58% off, and 86% had the right sign. So rev-vdW-DF2 missed our pass mark (0.2 eV and 25%, with differences under 50% off and 85% right in sign). RPBE met it. Trends between faces are barely tested. No measured case had a halogen, a precursor or a large ligand, or was on Mo or a silicide.", "In all 26 whole reactions that were checked against tabulated enthalpies (of metal halides, carbonyls and RuO₄), all four methods put the way from the gaseous precursor to the film too far uphill, by a mean 1.6 to 1.9 eV a molecule (47% to 57% of the mean size). Their spread doesn't show this error, and how it's shared among the steps is unknown.", "A random 162 steps were searched again on PET-MAD alone, about three times as hard and from another seed. In rev-vdW-DF2 its top was over 0.1 eV lower (about 14% of a typical barrier) in 24, and that much higher in 11. Only 10 of the lower ones were converged saddles that lead to the products, and those were at most 0.5 eV lower.", "As a test of the program alone, VASP made r²SCAN+rVV10 single points on the same structures for 1099 steps of smaller fragments without spin. Its barriers differed from our DFT code's by a mean 0.004 eV (0.6% of their mean size), and by at most 0.03."], "outcome": "The top is a saddle that was converged on DFT's forces, with a negative curvature along its mode. DFT relaxations from its two sides gave the structures before and after it. Those could stop at 0.05 eV/Å, so either may be a shelf and no true minimum.", "top_above_the_reactants_eV": {"rev-vdW-DF2": 0.01, "r²SCAN+rVV10": 0.04, "optB88-vdW": 0.0, "RPBE": 0.0, "range": "0.04 eV, of values near zero (0.04 eV without RPBE)"}, "top_above_the_free_molecule_eV": {"rev-vdW-DF2": -2.13, "r²SCAN+rVV10": -2.6, "optB88-vdW": -1.95, "RPBE": 0.49, "range": "3.09 eV, 172% of their mean size (0.65 eV without RPBE)", "signs": "differ, but only by RPBE's"}, "reaction_energy_eV": {"rev-vdW-DF2": -0.62, "r²SCAN+rVV10": -0.52, "optB88-vdW": -0.72, "RPBE": -0.82, "range": "0.30 eV, 45% of their mean size (0.20 eV without RPBE)", "signs": "agree"}, "rates": {"about": "By transition-state theory, at kT/h over the highest in free energy of the top and the two sides, with no tunnelling, diffusion or count of equivalent paths. Where two fragments meet, a constant is per site, and is to be multiplied by both coverages. The adsorbate's atoms vibrate harmonically on a rigid slab, with imaginary modes and those under 50 cm⁻¹ raised to that, which understates the entropy of what is loosely bound.", "°C": [200, 300, 400], "forward": {"rev-vdW-DF2_zero_point_change_to_the_top_eV": -0.01, "rev-vdW-DF2_prefactor_over_the_top_at_300_°C_per_s": "2.3e+12", "log10_rate_constant_per_s": {"rev-vdW-DF2": [12.3, 12.3, 12.3], "r²SCAN+rVV10": [12.0, 12.1, 12.1], "optB88-vdW": [12.4, 12.4, 12.4], "RPBE": [12.5, 12.5, 12.5], "range": [0.5, 0.4, 0.4], "range_without_RPBE": [0.4, 0.3, 0.3]}}, "backward": {"rev-vdW-DF2_zero_point_change_to_the_top_eV": -0.02, "rev-vdW-DF2_prefactor_over_the_top_at_300_°C_per_s": "8.1e+11", "log10_rate_constant_per_s": {"rev-vdW-DF2": [5.3, 6.5, 7.3], "r²SCAN+rVV10": [6.1, 7.1, 7.9], "optB88-vdW": [4.3, 5.7, 6.6], "RPBE": [3.4, 4.9, 6.0], "range": [2.7, 2.2, 1.9], "range_without_RPBE": [1.8, 1.4, 1.3]}}, "from_the_gas": {"about": "Of an ideal gas that is trapped at every collision, and then either leaves or takes this step, on 15 sites a nm².", "collisions_per_site_and_s_at_10_Pa": [5900.0, 5400.0, 5000.0], "log10_chance_per_collision": {"rev-vdW-DF2": [0.0, 0.0, 0.0], "r²SCAN+rVV10": [0.0, 0.0, 0.0], "optB88-vdW": [0.0, 0.0, 0.0], "RPBE": [-14.7, -13.8, -13.1], "range": [14.7, 13.8, 13.1], "range_without_RPBE": [0.0, 0.0, 0.0]}}}, "in_rev-vdW-DF2": {"apart": {"Al(C2H5)2(acac)*": "Al to 2 Al and 2 Ir; C to 1 Ir (×4); O to 2 Al and 1 Ir; O to 1 Al", "Al(C2H5)(acac)*": "Al to 2 Al and 1 Ir; C to 1 Ir (×3); O to 1 Al (×2)", "C2H5*": "C to 1 Ir"}, "along_the_path": {"before": {"eV_against_the_top_on_the_structures_mesh": -0.01, "parting_Al1–C9_Å": 2.53, "bonded": "Al to 2 Al and 2 Ir; C to 1 Ir (×4); O to 2 Al and 1 Ir; O to 1 Al"}, "top": {"eV_against_the_top_on_the_structures_mesh": 0.0, "parting_Al1–C9_Å": 2.79, "bonded": "Al to 1 Al and 1 Ir; C to 1 Ir (×4); O to 2 Al and 1 Ir; O to 1 Al"}, "after": {"eV_against_the_top_on_the_structures_mesh": -0.01, "parting_Al1–C9_Å": 3.13, "bonded": "Al to 1 Al and 1 Ir; C to 1 Ir (×4); O to 2 Al and 1 Ir; O to 1 Al"}}, "at_the_top": {"bonds_to_the_slab_Å": {"Al1–Ir(s)": [2.38], "Al1–Al(s)": [2.76], "C9–Ir(s)": [2.21], "C20–Ir(s)": [2.14], "O21–Al(s)": [1.98, 2.26], "O21–Ir(s)": [2.24], "C22–Ir(s)": [2.19], "C24–Ir(s)": [2.28], "O29–Al(s)": [1.98]}, "own_bonds_Å": {"Al1–C2": 1.97, "C2–C5": 1.54, "C9–C12": 1.53, "C16–C20": 1.5, "C20–O21": 1.41, "C20–C22": 1.5, "C22–C24": 1.43, "C24–C25": 1.51, "Al1–O29": 1.86, "C24–O29": 1.41}, "bader_charge_e": -0.6, "bader_charges_e": {"Al1": 2.17, "C2": -0.66, "C5": 0.03, "C9": -0.18, "C12": 0.03, "C16": 0.04, "C20": 0.39, "O21": -1.24, "C22": -0.1, "C24": 0.38, "C25": 0.03, "O29": -1.42}, "work_function_eV": {"clean": 5.18, "with_it": 4.37}, "d_band_centre_of_the_bonded_atoms_when_clean_eV": -1.7, "largest_move_of_a_slab_atom_Å": 0.23, "wavenumbers_cm-1": "34 56 76 85 109 121 144 150 160 173 188 191 223 227 240 242 266 268 287 292 293 305 335 372 420 438 462 513 530 576 588 593 622 642 781 840 886 898 909 923 933 949 985 986 987 1011 1020 1108 1129 1165 1168 1181 1195 1211 1227 1344 1356 1358 1365 1389 1393 1414 1415 1419 1429 1433 1438 1439 1440 1453 2857 2893 2907 2910 2914 2918 2923 2944 2957 2963 2973 2977 2983 2991 2997 3030 3041", "structure_Å": "Al1 0.00 0.00 2.02; C2 0.72 -0.38 3.81; H3 -0.03 -0.90 4.42; H4 0.86 0.61 4.29; C5 2.05 -1.15 3.81; H6 2.45 -1.29 4.83; H7 2.83 -0.62 3.23; H8 1.95 -2.15 3.35; C9 -2.06 -1.87 2.16; H10 -3.14 -2.04 2.28; H11 -1.92 -0.92 2.72; C12 -1.33 -3.00 2.89; H13 -1.67 -3.99 2.54; H14 -0.24 -2.98 2.76; H15 -1.54 -2.96 3.98; C16 -4.33 1.59 2.98; H17 -3.56 0.85 3.22; H18 -4.49 2.24 3.86; H19 -5.27 1.08 2.74; C20 -3.89 2.44 1.81; O21 -4.91 3.24 1.26; C22 -2.65 3.27 1.93; H23 -2.78 4.19 2.52; C24 -1.37 2.63 2.00; C25 -0.31 3.19 2.92; H26 0.71 2.84 2.65; H27 -0.31 4.28 2.89; H28 -0.51 2.85 3.95; O29 -1.41 1.22 1.96; Al(s) -1.70 0.89 0.03; Ir(s) 0.82 0.10 -0.21; Ir(s) -1.72 -1.70 -0.01; Ir(s) -4.08 1.77 -0.21; Al(s) -6.70 2.71 -0.02; Al(s) -4.25 4.58 -0.04; Ir(s) -1.75 3.54 -0.05"}}, "notes": ["Whatever has over nine atoms other than H is in a wider cell than the rest. Each energy is taken against its own cell's clean slab.", "In RPBE the reactant lies above the free molecule at this structure, so that method's rates here mean little.", "No barrier was sought between the gas and its adsorbed state."], "doubts": ["Some of these results are doubtful; see the notes after them."], "notes_on_the_results": {"doubts": ["On a rigid slab the saddle has no imaginary mode, so its lowest one is left out of the rates."]}, "run_times": ["a search for a fragment's poses with the learned potential PET-MAD (141 atoms): 1,270 s on 16 vCPUs (AMD EPYC).", "a search for a step's saddles with the learned potential PET-MAD, 2 runs (141 atoms): 2,244 to 3,690 s each on 16 vCPUs (AMD EPYC 9755, Intel Xeon).", "rev-vdW-DF2 search for a saddle and its ends in our DFT code, with the learned potential PET-MAD choosing the steps, 3 runs (141 atoms): 773 to 7,267 s each on 16 vCPUs (AMD EPYC, AMD EPYC 9755, Intel Xeon).", "rev-vdW-DF2 relaxation of a slab in our DFT code (112 atoms): 81 s on 16 vCPUs (AMD EPYC).", "rev-vdW-DF2 single point on a slab in our DFT code, with a search for lower electronic states, 3 runs (112 to 141 atoms): 57 to 1,117 s each on 16 vCPUs (AMD EPYC, AMD EPYC 9755).", "r²SCAN+rVV10 single point on a slab in our DFT code, with a search for lower electronic states, 2 runs (112 to 141 atoms): 245 to 435 s each on 16 vCPUs (AMD EPYC, AMD EPYC 9755).", "optB88-vdW single point on a slab in our DFT code, with a search for lower electronic states, 2 runs (112 to 141 atoms): 75 to 141 s each on 16 vCPUs (AMD EPYC, AMD EPYC 9755).", "RPBE single point on a slab in our DFT code, with a search for lower electronic states, 2 runs (112 to 141 atoms): 50 to 160 s each on 16 vCPUs (AMD EPYC, AMD EPYC 9755).", "searches for saddles and their ends with a learned potential, and not DFT (141 atoms): 26 s on one shared H100.", "rev-vdW-DF2 force constants of an adsorbate by finite differences in our DFT code, 5 runs (141 atoms): 1,801 to 2,340 s each on 16 vCPUs (AMD EPYC 9755)."]}